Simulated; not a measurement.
{"series": "B on N's site in AlN, at each charge, as a scatterer of heat", "what_changes": "the charge", "about": "These values are gathered from the members' own records, and the series may have further members that aren't given here. A pair of members is compared in the methods that have both. The methods disagree on it if two put it in opposite orders, each by more than any stated margin, and it's otherwise too close to tell if one is within that margin. Signs are counted likewise. A percentage is null where the mean size is within the margin. Agreement between methods doesn't show that they're right.", "quantities": [{"quantity": "the thermal resistivity that 1e20 defects per cm³ add at 300 K, in m K/kW", "methods_and_checks": ["Each value is from VASP's force constants in that method, our T-matrix for one defect, and phono3py's Boltzmann equation, with our own sum over the three lowest branches. HSE06 and PBEsol take part of their force constants from r²SCAN, so the three aren't independent. Scattering by free carriers is left out, and for dopants that give them the measured added resistivity is typically four times r²SCAN's. For other impurities r²SCAN's is typically off by a factor of 1.6, either way. Both missed our pass mark of 1.5. Defects nearly always lower the conductivity, so the tally of signs says little here."], "members": [{"member": "a charge of +4", "note": "In r²SCAN the guest has moved 1.9 Å off the site of the N that it replaces, so it isn't a plain substitution, and is more like an interstitial beside a vacancy.", "r²SCAN": 6.47, "HSE06": 6.26, "PBEsol": 7.35}, {"member": "a charge of −2", "r²SCAN": 2.53, "HSE06": 2.47, "PBEsol": 3.1}], "agreement": {"all methods": {"on_each_member's_sign": {"agree": 2, "disagree": 0}, "on_each_pair's_order": {"agree": 1, "disagree": 0}}, "HSE06 against r²SCAN": {"on_each_member's_sign": {"agree": 2, "disagree": 0}, "on_each_pair's_order": {"agree": 1, "disagree": 0}, "mean_difference": -0.135, "mean_absolute_difference_as_percent_of_the_mean_size": 3.0, "mean_absolute_difference_in_changes_between_members_as_percent_of_their_mean_size": 3.8}, "PBEsol against r²SCAN": {"on_each_member's_sign": {"agree": 2, "disagree": 0}, "on_each_pair's_order": {"agree": 1, "disagree": 0}, "mean_difference": 0.725, "mean_absolute_difference_as_percent_of_the_mean_size": 16.1, "mean_absolute_difference_in_changes_between_members_as_percent_of_their_mean_size": 7.9}}}, {"quantity": "the fall in the conductivity, as a mean over directions, at 300 K with 1e20 defects per cm³, in per cent", "methods_and_checks": ["Each value is from VASP's force constants in that method, our T-matrix for one defect, and phono3py's Boltzmann equation, with our own sum over the three lowest branches. HSE06 and PBEsol take part of their force constants from r²SCAN, so the three aren't independent. Scattering by free carriers is left out, and for dopants that give them the measured added resistivity is typically four times r²SCAN's. For other impurities r²SCAN's is typically off by a factor of 1.6, either way. Both missed our pass mark of 1.5. Defects nearly always lower the conductivity, so the tally of signs says little here."], "members": [{"member": "a charge of +4", "note": "In r²SCAN the guest has moved 1.9 Å off the site of the N that it replaces, so it isn't a plain substitution, and is more like an interstitial beside a vacancy.", "r²SCAN": 68.7, "HSE06": 67.7, "PBEsol": 69.4}, {"member": "a charge of −2", "r²SCAN": 46.2, "HSE06": 45.3, "PBEsol": 48.9}], "agreement": {"margin": 1.0, "all methods": {"on_each_member's_sign": {"agree": 2, "disagree": 0}, "on_each_pair's_order": {"agree": 1, "disagree": 0}}, "HSE06 against r²SCAN": {"on_each_member's_sign": {"agree": 2, "disagree": 0}, "on_each_pair's_order": {"agree": 1, "disagree": 0}, "mean_difference": -0.95, "mean_absolute_difference_as_percent_of_the_mean_size": 1.7, "mean_absolute_difference_in_changes_between_members_as_percent_of_their_mean_size": 0.4}, "PBEsol against r²SCAN": {"on_each_member's_sign": {"agree": 2, "disagree": 0}, "on_each_pair's_order": {"agree": 1, "disagree": 0}, "mean_difference": 1.7, "mean_absolute_difference_as_percent_of_the_mean_size": 3.0, "mean_absolute_difference_in_changes_between_members_as_percent_of_their_mean_size": 8.9}}}, {"quantity": "the guest's mean stiffness against being moved alone, as a change in per cent from that of the atom that it replaces", "methods_and_checks": ["Each value is from VASP's force constants in that method, our T-matrix for one defect, and phono3py's Boltzmann equation, with our own sum over the three lowest branches. HSE06 and PBEsol take part of their force constants from r²SCAN, so the three aren't independent. Scattering by free carriers is left out, and for dopants that give them the measured added resistivity is typically four times r²SCAN's. For other impurities r²SCAN's is typically off by a factor of 1.6, either way. Both missed our pass mark of 1.5."], "members": [{"member": "a charge of +4", "note": "In r²SCAN the guest has moved 1.9 Å off the site of the N that it replaces, so it isn't a plain substitution, and is more like an interstitial beside a vacancy.", "r²SCAN": -1.0, "HSE06": 4.0, "PBEsol": 1.0}, {"member": "a charge of −2", "r²SCAN": 16.0, "HSE06": 15.0, "PBEsol": 15.0}], "agreement": {"margin": 2.0, "all methods": {"on_each_member's_sign": {"agree": 1, "disagree": 0, "too_close_to_tell": 1}, "on_each_pair's_order": {"agree": 1, "disagree": 0}}, "HSE06 against r²SCAN": {"on_each_member's_sign": {"agree": 1, "disagree": 0, "too_close_to_tell": 1}, "on_each_pair's_order": {"agree": 1, "disagree": 0}, "mean_difference": 2.0, "mean_absolute_difference_as_percent_of_the_mean_size": 35.3, "mean_absolute_difference_in_changes_between_members_as_percent_of_their_mean_size": 35.3}, "PBEsol against r²SCAN": {"on_each_member's_sign": {"agree": 1, "disagree": 0, "too_close_to_tell": 1}, "on_each_pair's_order": {"agree": 1, "disagree": 0}, "mean_difference": 0.5, "mean_absolute_difference_as_percent_of_the_mean_size": 17.6, "mean_absolute_difference_in_changes_between_members_as_percent_of_their_mean_size": 17.6}}}]}